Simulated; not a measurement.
{"formula": "Yb", "space_group": "Fm-3m", "property": "relaxed structure and ground state", "method": {"name": "r²SCANh", "program": "dft", "in_general": "The crystal is relaxed with density functional theory in a plane-wave PAW code, using r²SCANh, a hybrid of r²SCAN with a tenth of exact exchange, with spin. DFT starts from a learned potential's guess (PET-MAD or PET-OMat) where that lies near the starting structure, and from the starting structure too where the guess goes far. A few collinear magnetic orders are tried wherever a moment survives, and the relaxation keeps the starting symmetry unless such an order lowers it. All this is at 0 K, for perfectly ordered crystals, without zero-point energy, spin–orbit coupling, a Hubbard U or long-range dispersion forces. Here r²SCAN relaxes each crystal first and searches its magnetic orders. r²SCANh then relaxes it again on a coarser k-mesh, and its energy is corrected to the usual mesh by the change that r²SCAN shows between the two. That leaves an error of about 2 meV per atom in an insulator, and up to 20 in a metal. Where both functionals give a crystal no moments and a gap of over 0.15 eV, and r²SCAN shows that the coarser mesh displaces its structure, that is corrected in the same way."}, "notes": ["Yb's 4f electrons are in the valence. Functionals often place such levels poorly, and we haven't tested r²SCANh on them."], "values": {"volume_Å3_per_atom": 37.81, "density_g_per_cm3": 7.6, "formation_energy_eV_per_atom": 0.0, "band_gap_eV": 0.0, "magnetic_order": "none"}, "structure": {"cell": {"a": 5.328}, "sites": [["Yb", "4a", 0, 0, 0]], "relaxed_in": "r²SCANh", "starting_structure": "a measured one from the Crystallography Open Database", "before_relaxation": {"space_group": "Fm-3m", "cell": {"a": 5.486}, "sites": [["Yb", "4a", 0, 0, 0]]}}, "measured": ["Measured at an unlisted temperature: a = 5.486 Å (Spedding et al., Acta Crystallographica, 1956; COD 9010997). The relaxed volume is 8.4% smaller."], "notes_on_the_results": {"notes": ["Relaxed Yb: space group Fm-3m, 1 atom in the primitive cell, 37.81 Å³ per atom, 7.60 g/cm³", "Neighbours: Yb has 12 Yb at 3.77 Å [cuboctahedron].", "Formation energy: 0.000 eV per atom, from fcc Yb (space group Fm-3m).", "Magnetism: no moments. No lower state with moments came from a search in r²SCAN.", "r²SCAN had relaxed the crystal to 35.13 Å³ per atom.", "Band gap (r²SCANh): none, or under 0.05 eV. The band edges aren't followed once the gap has closed, so how far the bands overlap or have crossed is unknown."]}, "run_times": {"this_calculation": ["r²SCAN single point, 5 runs (1 atom): from 3 s (11×11×11 k-mesh) to 21 s (12×12×12 k-mesh, spin-polarised, light settings) on 4 vCPUs (Intel Xeon), summing to 41 s.", "r²SCAN relaxation, 3 runs (1 atom): from 7 s (14×14×14 k-mesh, 2 steps) to 79 s (2,000 k-points, spin-polarised, 9 steps) on 4 vCPUs (Intel Xeon), summing to 97 s.", "r²SCANh relaxation (1 atom, 11×11×11 k-mesh, 5 steps): 1.8 min on 16 vCPUs (Intel Xeon).", "r²SCAN single point with band energies (1 atom, 11×11×11 k-mesh, bands at 177 k-points): 4 s on 4 vCPUs (Intel Xeon).", "r²SCANh single point (1 atom, 7×7×7 k-mesh): 5 s on 16 vCPUs (AMD EPYC).", "r²SCANh single point with band energies, 4 runs (1 atom, 7×7×7 k-mesh): from 16 s (bands at 7 k-points) to 96 s (bands at 15 k-points) on 16 vCPUs (Intel Xeon), summing to 4.0 min.", "Together these used 1.7 vCPU-hours."]}}